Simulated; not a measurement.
{"formula": "Tl3CeCl7", "space_group": "Cm", "property": "refractive index and optical absorption", "method": {"name": "r²SCAN+rVV10 by independent particles, moved to HSE06's gap, without excitons, local fields, phonons or spin–orbit coupling", "program": "dft", "known_error": "In our tests on 54 crystals with direct gaps over 1.2 eV, it missed the refractive index measured below the gap by 3% on average, while Abbe numbers were about a quarter too high, and absorption near the edge was often only half the measured."}, "notes": ["If p, d or f levels of Tl form a band edge, spin–orbit coupling mixes them, which can brighten a weak or forbidden transition, though not one that parity forbids. r²SCAN+rVV10 misplaces the f levels of Ce, so the transitions from or to them are unreliable.", "The onsets share the error of HSE06's gap. In our three tests on gaps that end in an empty f level, HSE06 without spin–orbit coupling lay 0 to 1.1 eV above the measured optical gap.", "In our tests on five halides of Tl or Pb, HSE06's gap with the coupling was 0.4 to 1.0 eV narrower than the measured one.", "Coordinates of k are in the reciprocal axes of the conventional cell.", "The remaining notes are on the crystal's structure and ground state.", "Without spin–orbit coupling, the gap in r²SCAN+rVV10 of a halide of Tl or Pb is typically about 10% too narrow.", "With spin–orbit coupling a gap in r²SCAN+rVV10 is usually too narrow, so it needn't be nearer the real one than the gap without."], "caution": "Some of these results are doubtful; see the notes after them.", "values": {"refractive_index_at_long_wavelengths": 2.15, "electronic_permittivity": 4.6, "refractive_index_at_589_nm": 2.88, "refractive_index_at_589_nm_by_polarisation": {"at 26° from a": 2.57, "along b": 2.9, "at 46° from c": 3.16}, "birefringence_at_long_wavelengths": 0.084, "birefringence_at_589_nm": 0.596, "abbe_number": null, "onset_of_direct_absorption_at_1_per_μm_eV": 1.96, "onset_above_band_gap_eV": 0.07, "onset_of_direct_absorption_at_10_per_μm_eV": 2.11, "direct_absorption_at_589_nm_per_μm": 8.9, "efficiency_of_an_ideal_solar_cell_0.5_μm_thick_by_direct_absorption_percent": 23.0}, "structure": {"cell": {"a": 8.968, "b": 10.507, "c": 7.331, "beta": 110.27}, "sites": [["Tl", "2a", 0, 0, 0], ["Tl", "4b", 0.0765, 0.245, 0.4477], ["Ce", "2a", 0.4957, 0, 0.9163], ["Cl", "2a", 0.1724, 0, 0.7064], ["Cl", "2a", 0.3845, 0, 0.2073], ["Cl", "2a", 0.6645, 0, 0.6769], ["Cl", "4b", 0.2256, 0.3414, 0.1409], ["Cl", "4b", 0.419, 0.2365, 0.7569]], "relaxed_in": "r²SCAN+rVV10", "starting_structure": "a calculated one from the Alexandria database"}, "ground_state": {"method": "r²SCAN+rVV10", "program": "dft", "energy_above_hull_meV_per_atom": 34, "magnetic_order": "none"}, "notes_on_the_results": {"notes": ["Every transition is moved up by 0.87 eV, which makes the least direct gap 1.91 eV, as in HSE06. That is also its band gap, to within 0.02 eV.", "The transition across r²SCAN+rVV10's least direct gap, at the zone-boundary point k = (0.5, 0.5, 0), is forbidden or nearly so: its Kane energy 2|p|²/m is under 0.01 eV. No transition at that point up to 3.0 eV higher has a mean Kane energy of 1 eV.", "The polarisations' onsets lie close together: their spread, from where one reaches 1 per μm to where all do, is 0.07 eV.", "Up to 9 eV, the mean ε₂, smoothed by 0.1 eV, has peaks of 3.8 at 2.3 eV, 1.0 at 4.8 eV and 5.6 at 7.3 eV.", "Light of 589 nm lies above the direct gap, so the index there is the real part of a complex one, which we haven't tested and which can change fast with the wavelength. The mean index doesn't rise from 656 nm to 486, where it is 2.52 and 1.99, so it has no Abbe number.", "Sunlight (AM1.5G) offers 17.1 mA/cm² above the band gap of 1.89 eV, of which a film 500 nm thick on a mirror, with no reflection at its front, absorbs 15.7. With only the radiative loss of a perfect absorber with that gap, a film's efficiency would be 23.0%.", "Spin–orbit coupling, which is left out, narrows the least direct gap by 0.16 eV, and may move the onsets by as much. The absorption at 589 nm could then be much stronger.", "The remaining notes are on the crystal's structure and ground state.", "The crystal's relaxation moved far from the starting structure."]}, "run_times": {"this_property": ["HSE06 single point with band energies (11 atoms, 45 k-points, bands at 5 k-points): 2.7 min on 16 vCPUs (Intel Xeon).", "r²SCAN+rVV10 single point with independent-particle optics (11 atoms, 60 k-points, 120 bands, k·p interpolation between the k-points): 41 s on 4 vCPUs (AMD EPYC).", "r²SCAN+rVV10 single point with independent-particle optics (11 atoms, 60 k-points, 1 k-point for the optics, 30 empty bands): 40 s on 4 vCPUs (AMD EPYC).", "Together these used 48 vCPU-minutes."]}}